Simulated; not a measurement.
{"title": "Selective deposition: the packing of a layer of pyridine on amorphous TiO₂ with 4.1 OH per nm²", "series": [{"series": "Selective deposition: a layer of pyridine on each surface", "what_changes": "the surface"}, {"series": "Selective deposition: a layer of each inhibitor on amorphous TiO₂ with 4.1 OH per nm²", "what_changes": "the inhibitor"}], "layer": "a layer of C₅H₆N from pyridine, in place of some of the face's H", "equation": "pyridine + H* → C₅H₆N*", "notation": "A star marks what is bound to the surface.", "method": {"slab": "The slab is a free film of fixed area, which a learned potential quenched from the melt and r²SCAN+rVV10 relaxed. Its lower part is held, and its back is bare. r²SCAN+rVV10 chose the places of three split water molecules on top, and found none of the potential's annealed forms lower. For this record DFT relaxed all but the 47 held atoms of the slab's 117 (Ti₃₆H₆O₇₅), in a periodic cell of 13.00 by 13.00 Å at 120° (1.46 nm²) that is 30 Å high.", "dft": "Plane-wave PAW DFT, with a cutoff of 540 eV (around which the plane waves fade out), the Γ point alone, Gaussian smearing of 0.01 eV and a dipole correction. Each gas is one molecule in a box, at the same cutoff. Structures were converged on r²SCAN+rVV10's own forces, nearly always to 0.04 eV/Å, and to 0.1 unless a doubt says otherwise, by our optimiser, in which a learned potential only chooses the next point. Each energy is then a single point with a search for lower electronic states, magnetic ones included. The values in HSE06-D3(BJ), optB88-vdW, rev-vdW-DF2 and ωB97M-V are such single points on r²SCAN+rVV10's structures, and not those methods' own minima or saddles.", "form": "Its form is the product of a first reaction on the clean face: a reaction in which the face's O–H bond parts. Our rule on r²SCAN+rVV10's rates picked it as the likeliest to last, of the forms that were calculated.", "search": "Molecules were added one at a time, from 237 starts in all, which the potential PET-MAD (PET-MAD-S 1.6, learned from r²SCAN without spin), with D3(BJ) added, relaxed and ranked. In that search each took the lowest site that was left, and the earlier ones kept theirs, though DFT may have preferred other sites at each coverage. The best were also annealed from 450 K with a second learned potential. At each listed coverage DFT took a few steps from the best few of each search, and relaxed the lowest. A lower packing may exist."}, "known_errors": ["This method's transition states missed our check against measurements: r²SCAN+rVV10 put 18 of 19, mostly of small molecules on silicon and metals, lower against the gas than experiments do, and was off by 0.38 eV on average (76% of their mean size, or 3.7 decades in a rate at 250 °C), and rev-vdW-DF2 by 0.30 eV (59%). A second check judged r²SCAN+rVV10's mean errors by pass marks that we fixed beforehand. Its measurements are mostly of small molecules, and its desorptions mostly of weakly bound ones, near 200 K. The 55 free-energy barriers to desorption from metals were 22% off, mostly too high, which passes, but is no better than guessing one value for all (rev-vdW-DF2 was 30% off, mostly too low, and misses). Without Au and Ag r²SCAN+rVV10's error is 32%, which would miss. The 31 on bare oxides and graphite were 18% off, which passes (rev-vdW-DF2 was 29% off, and misses). The 20 prefactors of desorption were 1.5 decades off, mostly too high, which only just passes, but is no better than guessing one value for all. The 16 free-energy barriers to a first reaction on metals were 26% off, mostly too low, which misses (rev-vdW-DF2 was 26% off, mostly too low, and misses). The 14 free-energy barriers to a layer's decomposition on metals were 51% off, mostly too high, which misses, and is no better than guessing one value for all (rev-vdW-DF2 was 50% off, and misses). The worst was four times too high, in a perfect layer that left its fragments no free site, and 3 more layers gave no value. The 10 chances that a precursor reacts at a collision were 4.2 decades off, too high in 8, which misses, and is no better than guessing one value for all (rev-vdW-DF2 was 4.0 decades off, too high in 8, and misses). About half of those references are our estimates from the dose that saturates a face, whereas the calculation is for its best site. The 12 chances that H₂ or CH₄ reacts at a collision with a metal were 1.6 decades off, too high in 12, which passes (rev-vdW-DF2 was 1.0 decades off, too high in 10, and passes). The 43 full layers' densities were 27% off, which misses. On metals the outcome was right for 42 of 43 molecules that react on heating, and 18 of 27 that leave whole, which misses. Another 5 of its slowest cases hadn't ended. No rate was checked for a precursor of Mo, Ru or Hf, on a native oxide, or for any precursor on a layer.", "Of 30 random early layers that were searched again, twice as hard and from another seed, 28 (nine on conductors) were compared in r²SCAN+rVV10, as the other two had since been given another form. The full layer's count changed in 10 (36%), by one molecule in seven and by two in three, so its density is rough. At the same coverage the mean energy of adding moved by 0.05 eV on average (4% of its mean size), either way. The first molecule's moved by over 0.1 eV in five, and by 0.69 eV (32%) at most.", "This is one patch of 1.5 nm² of one glass, whose sites differ from each other and from other patches'. It has a hollow about 5 Å deep.", "Every molecule takes one form, that of the first on the clean face, and counts only if it lies about as close to the face as that. Later reactions, such as further bonds to the face or cross-links, are left out, as are the barriers to adding each molecule. The cell holds a whole number of molecules, so the density comes in steps of 0.68 per nm². A real layer has disorder and gaps that so small a cell can't show.", "Energies are electronic ones, extrapolated to no smearing, with no zero-point, thermal or entropy terms and no spin–orbit coupling. They hold for this slab and coverage, and the slab's size wasn't varied for this case.", "These are calculated steps on ideal slabs, and no forecast of whether or where a film grows, even where the methods agree. A rule that we built on such steps called 22 of 50 published cases of selective deposition rightly (44%), where always saying “no selectivity” gets 25."], "doubts": ["Some of these results are doubtful; see the notes after them."], "coverages": {"about": "An energy of adding is the equation's, for each molecule that was added since the row before, and is negative where that is favourable. Heights are those of each molecule's top atom above the clean face's four highest heavy atoms. The hidden share and the widest opening (a circle's diameter) are of the molecules' van der Waals spheres, seen from straight above. The spacing is the mean distance to the nearest molecule's foot. Charges are Bader's, for each molecule's largest fragment. All but the energies are r²SCAN+rVV10's.", "in_order": [{"molecules": 0, "per_nm2": 0.0, "protons_on_the_face": {"O–H": 6}, "dipole_e_Å": 0.3, "levels_from_the_vacuum_eV": {"highest_filled": -7.82, "lowest_empty": -4.6}}, {"molecules": 1, "per_nm2": 0.7, "bonds_to_the_face": "none", "hydrogen_bonds": {"its N–H to the face's O": {"for_each_molecule": 1.0, "mean_Å": 1.57}}, "heights_Å": [0.2], "spacing_Å": 13.0, "hidden_share": 0.23, "widest_opening_Å": 7.7, "charge_e": 0.88, "protons_on_the_face": {"O–H": 5}, "dipole_e_Å": 0.7, "levels_from_the_vacuum_eV": {"highest_filled": -7.33, "lowest_empty": -4.12}}, {"molecules": 2, "per_nm2": 1.4, "is": "the full layer", "bonds_to_the_face": "none", "hydrogen_bonds": {"its N–H to the face's O": {"for_each_molecule": 1.0, "mean_Å": 1.77}}, "heights_Å": [0.0, 3.0], "spacing_Å": 5.1, "hidden_share": 0.37, "widest_opening_Å": 6.5, "charge_e": 0.86, "protons_on_the_face": {"O–H": 4}, "dipole_e_Å": 1.48, "levels_from_the_vacuum_eV": {"highest_filled": -6.37, "lowest_empty": -3.24}}, {"molecules": 3, "per_nm2": 2.0, "is": "one more than the full layer", "bonds_to_the_face": "none", "hydrogen_bonds": {"its N–H to the face's O": {"for_each_molecule": 0.7, "mean_Å": 1.67}, "the face's O–H to its N": {"for_each_molecule": 0.3, "mean_Å": 1.83}}, "formulas_after_protons_moved": {"C₅H₆N": 2, "C₅H₅N": 1}, "heights_Å": [0.0, 2.9, 3.2], "spacing_Å": 4.6, "hidden_share": 0.57, "widest_opening_Å": 6.2, "charge_e": 0.59, "protons_on_the_face": {"O–H": 4}, "dipole_e_Å": 1.68, "levels_from_the_vacuum_eV": {"highest_filled": -6.1, "lowest_empty": -2.95}}]}, "full_layer": {"criterion": "By our own criterion the layer is full once further molecules would each gain over 0.5 eV less than the first, on average. That is the least limit that we use.", "molecules": 2, "per_nm2": 1.4, "count_by_each_method_among_the_listed_coverages": {"r²SCAN+rVV10": 2, "rev-vdW-DF2": 2, "optB88-vdW": 2, "HSE06-D3(BJ)": 2, "ωB97M-V": 2}}, "values": [{"quantity": "the energy of adding the first molecule", "eV": {"r²SCAN+rVV10": -1.44, "rev-vdW-DF2": -1.4, "optB88-vdW": -1.61, "HSE06-D3(BJ)": -1.61, "ωB97M-V": -1.45}, "agreement": "The slab's 5 methods with dispersion agree on the sign, and span 0.21 eV, or 15% of r²SCAN+rVV10's value."}, {"quantity": "the mean energy of adding a molecule, up to the full layer", "eV": {"r²SCAN+rVV10": -1.25, "rev-vdW-DF2": -1.18, "optB88-vdW": -1.39, "HSE06-D3(BJ)": -1.37, "ωB97M-V": -1.25}, "agreement": "The slab's 5 methods with dispersion agree on the sign, and span 0.21 eV, or 17% of r²SCAN+rVV10's value."}], "structure": {"about": "The full layer as r²SCAN+rVV10 relaxed it, in Å, without the hydrogens on carbon. The vacuum lies along +z.", "cell_in_the_plane": [[13.0, 0.0], [-6.5, 11.26]], "molecules": ["H 7.24 11.31 16.08; C 10.81 12.42 16.81; C 10.53 11.06 16.67; C 9.23 10.67 16.44; N 8.25 11.58 16.35; C 8.50 12.89 16.47; C 9.78 13.35 16.71", "H 0.52 5.23 15.22; C 1.12 5.52 18.89; C -0.03 4.90 18.42; C -0.23 4.80 17.06; N 0.69 5.30 16.23; C 1.81 5.92 16.65; C 2.05 6.04 18.00"]}, "notes_on_the_results": {"doubts": ["The layer that we call full hides 37% of the face, not counting the face's own groups, and has an opening 6.5 Å wide. One more molecule can be added, and only our criterion on its energy stops the layer there."]}, "run_times": ["search for a layer's packing with the learned potential PET-MAD and D3(BJ), 6 runs (129 to 189 atoms): 323 to 654 s each on 32 vCPUs (AMD EPYC, Intel Xeon).", "r²SCAN+rVV10 relaxation, with the learned potential PET-MAD choosing the steps, 3 runs (117 to 128 atoms): 31 to 121 s each on 16 vCPUs (AMD EPYC).", "r²SCAN+rVV10 single point, with a search for lower electronic states, 9 runs (117 to 183 atoms): 110 to 310 s each on 16 vCPUs (AMD EPYC).", "anneals by molecular dynamics, and relaxations with a learned potential, and not DFT, 6 runs (128 to 183 atoms): 107 to 132 s each on one shared H100.", "r²SCAN+rVV10 start of a relaxation, with the learned potential PET-MAD choosing the steps, 28 runs (128 to 183 atoms): 50 to 279 s each on 16 vCPUs (AMD EPYC, Intel Xeon).", "r²SCAN+rVV10 relaxation of a molecule in the DFT code, with the learned potential PET-MAD choosing the steps (11 atoms): 25 s on 8 vCPUs (AMD EPYC).", "r²SCAN+rVV10 single point of a molecule in the DFT code, with a search for lower electronic states (11 atoms): 41 s on 8 vCPUs (AMD EPYC).", "search for a layer's weakest molecule with the learned potential PET-MAD and D3(BJ) (141 atoms): 67 s on 16 vCPUs (AMD EPYC).", "rev-vdW-DF2 single point, with a search for lower electronic states, 5 runs (117 to 150 atoms): 77 to 186 s each on 16 vCPUs (AMD EPYC, Intel Xeon).", "optB88-vdW single point, with a search for lower electronic states, 5 runs (117 to 150 atoms): 55 to 114 s each on 16 vCPUs (AMD EPYC).", "HSE06-D3(BJ) single point, with a search for lower electronic states, 4 runs (117 to 150 atoms): 18 to 24 s each on one H200.", "ωB97M-V single point, with a search for lower electronic states, 4 runs (117 to 150 atoms): 38 to 45 s each on one H200.", "HSE06-D3(BJ) single point, with a search for lower electronic states (128 atoms): 24 s on one H100.", "ωB97M-V single point, with a search for lower electronic states (128 atoms): 50 s on one H100.", "rev-vdW-DF2 single point of a molecule in the DFT code, with a search for lower electronic states (11 atoms): 12 s on 8 vCPUs (AMD EPYC).", "optB88-vdW single point of a molecule in the DFT code, with a search for lower electronic states (11 atoms): 18 s on 8 vCPUs (AMD EPYC).", "HSE06-D3(BJ) single point of a molecule in the DFT code, with a search for lower electronic states (11 atoms): 22 s on 8 vCPUs (AMD EPYC).", "ωB97M-V single point of a molecule in the DFT code, with a search for lower electronic states (11 atoms): 46 s on 8 vCPUs (AMD EPYC)."]}